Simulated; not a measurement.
{"formula": "RbPrSiTe4", "space_group": "P2_1/m", "property": "refractive index and optical absorption", "method": {"name": "r²SCAN+rVV10 by independent particles, moved to HSE06's gap, without excitons, local fields, phonons or spin–orbit coupling", "program": "our DFT code", "known_error": "We have no test with 4f electrons held in the core, and in our tests on 54 other crystals with direct gaps over 1.2 eV, it missed the refractive index measured below the gap by 3% on average."}, "notes": ["If p, d or f levels of Te form a band edge, spin–orbit coupling mixes them, which can brighten a weak or forbidden transition, though not one that parity forbids, and can shrink the spread between polarisations. The 4f electrons of Pr are held in the core, so every transition from or to them is missing, and the real crystal can absorb light below these onsets.", "The onsets share the error of HSE06's gap. In our tests on six semiconductors with 4f electrons in the core, HSE06's gap was narrower than the measured one, mostly an edge of absorption, by 0.35 eV on average and by up to 0.6.", "The remaining notes are on the crystal's structure and ground state.", "Pr is calculated as trivalent, with its 4f electrons held in the core, so their moment and levels are left out. Its PAW file is pslibrary's, regenerated with an added f projector that was set by agreement with VASP.", "The gap in r²SCAN+rVV10 is typically 20 to 30% too narrow, by our tests.", "With spin–orbit coupling a gap in r²SCAN+rVV10 is usually too narrow, so it needn't be nearer the real one than the gap without.", "The ground state's values with spin–orbit coupling are our DFT code's without it, plus the changes that VASP finds in r²SCAN, since our DFT code can't add it with our PAW files that hold 4f electrons in the core."], "caution": "Some of these results are doubtful; see the notes after them.", "values": {"refractive_index_at_long_wavelengths": 2.62, "electronic_permittivity": 6.85, "refractive_index_at_589_nm": 2.98, "refractive_index_at_589_nm_by_polarisation": {"at 31° from c": 2.75, "at 13° from a": 3.07, "along b": 3.1}, "birefringence_at_long_wavelengths": 0.164, "birefringence_at_589_nm": 0.343, "abbe_number": null, "onset_of_direct_absorption_at_1_per_μm_eV": 2.12, "onset_above_band_gap_eV": 0.56, "onset_of_direct_absorption_at_10_per_μm_eV": 2.68, "direct_absorption_at_589_nm_per_μm": 0.93, "efficiency_of_an_ideal_solar_cell_0.5_μm_thick_by_direct_absorption_percent": 16.3}, "structure": {"cell": {"a": 7.246, "b": 7.526, "c": 9.825, "beta": 108.65}, "sites": [["Rb", "2e", 0.2463, 0.25, 0.0594], ["Pr", "2e", 0.2335, 0.25, 0.5546], ["Si", "2e", 0.7872, 0.25, 0.6803], ["Te", "2e", 0.584, 0.25, 0.421], ["Te", "2e", 0.5953, 0.25, 0.8494], ["Te", "4f", 0.0166, 0.5091, 0.7216]], "relaxed_in": "r²SCAN+rVV10", "starting_structure": "a calculated one from the Alexandria database"}, "ground_state": {"method": "r²SCAN+rVV10", "program": "our DFT code", "energy_above_hull_meV_per_atom": 3, "magnetic_order_without_4f_moments": "none"}, "notes_on_the_results": {"notes": ["Every transition is moved up by 0.36 eV, which makes the least direct gap 1.67 eV, as in HSE06. The band gap in HSE06 is 1.56 eV, and without phonons nothing is absorbed between the two.", "The transition across r²SCAN+rVV10's least direct gap, at Γ, is forbidden or nearly so: its Kane energy 2|p|²/m is under 0.01 eV. The first transition at that point whose mean Kane energy is 1 eV or more lies 0.88 eV higher.", "Direct absorption that is under 1 per μm, but can still matter in a thick piece, begins at the least direct gap of 1.67 eV.", "Some polarisation reaches 1 per μm at 1.92 eV, and at 2.35 eV all of them do, a spread of 0.44 eV. The first polarisation lies along b and the last at 38° from c, 90° apart.", "Up to 9 eV, the mean ε₂, smoothed by 0.1 eV, has a peak of 12 at 5.4 eV.", "Light of 589 nm lies above the direct gap, so the index there is the real part of a complex one, which we haven't tested and which can change fast with the wavelength. The mean index rises by 0.3611 from 656 to 486 nm, for an Abbe number of 5.5, which doesn't count, since the crystal absorbs at or near those wavelengths.", "Sunlight (AM1.5G) offers 26.9 mA/cm² above the band gap of 1.56 eV, of which a film 500 nm thick on a mirror, with no reflection at its front, absorbs 14.2 by direct transitions. With only the radiative loss of a perfect absorber with that gap, a film's efficiency would be 16.3%.", "Spin–orbit coupling, which is left out, narrows the least direct gap by an estimated 0.14 eV, and may move the onsets by as much.", "The remaining notes are on the crystal's structure and ground state.", "The ground state's band edges weren't searched for again with spin–orbit coupling, so its gap with that may be too wide."]}, "run_times": {"this_property": ["Our DFT code, HSE06 single point with band energies (14 atoms, 30 k-points, bands at 6 k-points): 3.7 min on 32 vCPUs (Intel Xeon).", "Our DFT code, r²SCAN+rVV10 single point with independent-particle optics (14 atoms, 36 k-points, 184 bands, k·p interpolation between the k-points): 3.1 min on 4 vCPUs (Intel Xeon).", "Our DFT code, r²SCAN+rVV10 single point with independent-particle optics (14 atoms, 36 k-points, 1 k-point for the optics, 34 empty bands): 71 s on 4 vCPUs (Intel Xeon).", "Together these used 2.2 vCPU-hours."]}}